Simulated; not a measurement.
{"fragment": "SiH2CH3", "formula": "SiCH5", "covered_by": "Cl*, 12 in the cell, or 8.9 a nm²", "face": "Mo₃Si(110)", "about": "Part of a network of reactions for the thermal atomic layer deposition of Mo3Si on itself. The slab was cut from the crystal at rev-vdW-DF2's lattice (a = 4.891 Å), and is 6.7 Å thick, with its lowest 44% of atoms held and Si outermost. In rev-vdW-DF2 it had the lowest surface energy of 15 endings of 5 low-index faces that aren't polar, each in its smallest cell, at chemical potentials midway between those of the film's equilibria with its two neighbouring solids. In rev-vdW-DF2's tests of this slab with Cl, CO and an adatom, a finer k-mesh than the energies' moved an energy of adsorption by up to 0.008 eV (0.5%), a wider cell (where the site was the same) by 0.005 eV (0.3%), and more held layers by 0.05 eV (3.1%), where the percentages are of those energies' mean size.", "method": "Plane-wave PAW DFT in our DFT code. rev-vdW-DF2 made the structures and vibrations, from starts that learned potentials proposed, and r²SCAN+rVV10, optB88-vdW and RPBE are single points on those structures. optB88-vdW is close kin to rev-vdW-DF2, so their agreement shows little. RPBE has no dispersion, so it binds large fragments too weakly, to the slab and to each other. A star marks what is adsorbed. Energies are electronic, with no zero-point energy unless they say so. PET-MAD ran with D3 dispersion. The slab is Mo48Si24, with its lowest 32 atoms held, in a cell of 1.35 nm² by 25 Å, with a dipole correction. Its k-mesh is 2×2 shifted for structures and 3×3 shifted for energies, which are extrapolated from a Gaussian smearing of 0.2 eV. Each energy had a search for lower electronic states. rev-vdW-DF2's also tested for a magnet, and the other methods have spin only where it found one. In a bond or a structure the slab's atoms are marked (s) and the layer's (l), and z is from the slab's highest atom under the layer alone. Atoms count as bonded within 1.22 times the sum of their covalent radii plus 0.1 Å, and hollows of different stacking aren't told apart. Wavenumbers are with the slab held still, so by the reduced mass the stretch of a bond to one of its atoms is too low, by up to about half where that atom is much the lighter. The layer is held still too, so the stretch of a heavy atom's bond to one of its light atoms can be several times too low. The layer's copies are spectators, and whatever the equation names is added to them. Every structure has that same count, which stay whole on the slab but are arranged anew, and its energy is taken against the layer alone, as its own search arranged it, which needn't be the lowest way. What is added can squeeze the spectators into the rest of a small cell, which can cost more than on a wide face at this coverage. Only a metal atom that is added, bare or in a complex, may bond to spectators, and not if one of its ligands is their like. Any other bond to one counts as another species, and so as another step. Whether such a layer would form, or last at a process's temperature, isn't tested here.", "the_layer_alone_in_rev-vdW-DF2": {"copies_by_their_bonds": {"Cl to 1 Mo": 4, "Cl to 1 Si": 4, "Cl to 1 Mo and 1 Si": 4}}, "known_errors": ["Against 9 binding energies of H, O and small molecules on Ru, Rh and Ir, derived from measurements, the mean absolute error was 0.33 eV (29% of the mean size) in rev-vdW-DF2, 0.49 (43%) in r²SCAN+rVV10, 0.33 (29%) in optB88-vdW and 0.29 (25%) in RPBE. In rev-vdW-DF2, all of them were too strong. RPBE's error is mostly that of NH₃ and two alkanes, which it binds too weakly or not at all. In rev-vdW-DF2, 7 differences between them of over 0.2 eV (0.61 on average) were 25% off, and 100% had the right sign. So rev-vdW-DF2 missed our pass mark (0.2 eV and 25%, with differences under 50% off and 85% right in sign). Trends between faces are barely tested. No measured case had a halogen, a precursor or a large ligand, or was on Mo or a compound.", "That check is of clean faces. Among spectators only two values were checked, water's binding among O on Ru and CO's barrier to burning among O on Rh (with 0.44 of a layer, against the measured 0.5), and the mean absolute error was 0.18 eV (20% of the mean size) in rev-vdW-DF2, 0.33 (37%) in r²SCAN+rVV10, 0.18 (21%) in optB88-vdW and 0.27 (30%) in RPBE. These are too few for a pass.", "A lower arrangement may exist. A fragment that is no step's reactant has seldom had such a start.", "Of 161 random states and tops on covered faces, a search twice as long from another seed found one lower by over 0.1 eV for 29 (18%), by 1.12 eV at most, and only a higher one for 25. It found one for 1 of the 2 that had none.", "In 14 random cases with no spin in the narrower cells, VASP's r²SCAN+rVV10 gave the saddles' heights over their two ends within 0.008 eV of this program's on average (1.0% of their mean size), and 0.04 eV at worst."], "search": "The learned potential PET-MAD relaxed 64 starts, and then 48 changes to the lowest. Some were set aside, as it bonded to a spectator (17 starts); a spectator rose out of contact with the slab (14 starts); it broke up (1 start). Another learned potential relaxed the lowest again. DFT relaxed 5 of the proposed structures.", "reaction": "CH4(g) + SiH4(g) → SiH2CH3* + 1.5 H2(g)", "its_energy_eV": {"covered": {"rev-vdW-DF2": 0.74, "r²SCAN+rVV10": 0.77, "optB88-vdW": 0.83, "RPBE": 2.11, "range": "1.37 eV, 123% of their mean size (0.09 eV without RPBE)", "signs": "agree"}, "clean": {"rev-vdW-DF2": -1.08, "r²SCAN+rVV10": -1.2, "optB88-vdW": -0.9, "RPBE": -0.41}}, "rise_from_the_clean_face_eV": {"rev-vdW-DF2": 1.81, "r²SCAN+rVV10": 1.97, "optB88-vdW": 1.72, "RPBE": 2.52, "range": "0.80 eV, 40% of their mean size (0.25 eV without RPBE)", "signs": "agree"}, "in_rev-vdW-DF2": {"bonded": "Si to 1 Mo and 1 Si; H to 1 Mo", "bonded_on_the_clean_face": "Si to 2 Mo and 2 Si; H to 1 Mo (×2)", "bonds_to_the_slab_Å": {"Si5–Si(s)": [2.32], "Si5–Mo(s)": [2.9], "H7–Mo(s)": [1.91]}, "own_bonds_Å": {"C1–H2": 1.1, "C1–H3": 1.09, "C1–H4": 1.1, "C1–Si5": 1.86, "Si5–H6": 1.48, "Si5–H7": 1.6}, "bader_charge_e": 0.22, "bader_charges_e": {"C1": -0.74, "H2": 0.04, "H3": 0.04, "H4": 0.04, "Si5": 2.03, "H6": -0.6, "H7": -0.59}, "work_function_eV": {"the_layer_alone": 5.84, "with_it": 5.45}, "wavenumbers_cm-1": "139 141 150 190 197 296 446 630 690 715 763 866 1230 1282 1381 1387 1546 2228 2944 3014 3097", "to_the_nearest_spectators_Å": ["H3–Cl(l) 2.63", "H3–Cl(l) 2.74", "H7–Cl(l) 3.39"], "structure_Å": "C1 0.00 0.00 2.92; H2 0.94 -0.39 3.35; H3 0.21 0.95 2.42; H4 -0.72 0.18 3.74; Si5 -0.68 -1.35 1.83; H6 -1.10 -2.48 2.67; H7 -2.08 -0.94 1.17; Mo(s) -2.00 -1.08 -0.74; Si(s) 0.45 -1.87 -0.13; Cl(l) -0.15 3.41 1.55; Cl(l) 2.77 1.58 1.67; Cl(l) -5.33 0.03 1.24"}, "run_times": ["a search for a fragment's layers with the learned potential PET-MAD (92 atoms): 3,029 s on 16 vCPUs (AMD EPYC).", "anneals by molecular dynamics, and relaxations with a learned potential, and not DFT (84 atoms): 100 s on one shared H100.", "relaxations with a learned potential, and not DFT, 2 runs (84 to 91 atoms): 2 s each on one shared H100.", "rev-vdW-DF2 relaxation of a slab in our DFT code, 10 runs (84 to 91 atoms): 75 to 188 s each on 16 vCPUs (AMD EPYC).", "rev-vdW-DF2 single point on a slab in our DFT code, with a search for lower electronic states, 5 runs (84 to 91 atoms): 36 to 755 s each on 16 vCPUs (AMD EPYC, Intel Xeon).", "a search for a fragment's poses with the learned potential PET-MAD (79 atoms): 223 s on 16 vCPUs (AMD EPYC).", "a search for a fragment's poses among spectators with the learned potential PET-MAD (91 atoms): 508 s on 16 vCPUs (AMD EPYC).", "r²SCAN+rVV10 single point on a slab in our DFT code, with a search for lower electronic states, 2 runs (84 to 91 atoms): 141 to 531 s each on 16 vCPUs (AMD EPYC, Intel Xeon).", "optB88-vdW single point on a slab in our DFT code, with a search for lower electronic states, 2 runs (84 to 91 atoms): 51 to 96 s each on 16 vCPUs (AMD EPYC, Intel Xeon).", "RPBE single point on a slab in our DFT code, with a search for lower electronic states, 2 runs (84 to 91 atoms): 47 to 93 s each on 16 vCPUs (AMD EPYC, Intel Xeon).", "rev-vdW-DF2 force constants of an adsorbate by finite differences in our DFT code, 2 runs (91 atoms): 462 to 475 s each on 16 vCPUs (AMD EPYC, Intel Xeon)."]}